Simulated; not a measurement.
{"formula": "La4GaAsSe2", "space_group": "P2/m", "property": "optical response and colour of a metal", "method": {"name": "r²SCAN+rVV10", "program": "dft", "known_error": "In our tests on 21 metals, its reflectance near 633 nm missed the measured one by 4 percentage points in the median, but by 19 to 28 in copper, TiN and AuAl₂, and in an earlier test by 38 in VN."}, "notes": ["The spectrum is that of independent particles, without local fields or spin–orbit coupling. The free electrons' damping isn't calculated, but taken as 0.1 eV. The transitions between bands are smeared by 0.1 eV, and their lifetimes, which would smooth peaks and dips, are left out.", "A reflectance is a flat surface's at normal incidence, and the colour is that of its mirror reflection in daylight. They and ε are means over polarisations. The film is free-standing and has that mean ε, and the sunlight is AM1.5G. The sphere is far smaller than the wavelength, and a value for a range is a mean over photon energy. The dip is the lowest clear local minimum from 390 to 750 nm, and its place is only rough.", "r²SCAN+rVV10 misplaces the f levels of La, so the transitions from or to them are unreliable.", "The lowest plasmon is taken as the first energy at which ε₁ rises through zero with an ε₂ under 2, or under 5 if that zero is sharp. The strongest peak of energy loss can lie far higher. Over 8 eV ε₁ often grazes zero, so the plasmon can be many eV wide, and another zero could have counted. Its energy hasn't been tested against measurement."], "values": {"unscreened_plasma_energy_of_free_electrons_eV": 1.93, "least_unscreened_plasma_energy_over_polarisations_eV": 1.87, "polarisation_of_plasmon_and_onset": "none, as they are those of the mean ε", "lowest_plasmon_eV": 11.69, "interband_onset_eV": null, "reflectance_percent": {"450 nm": 29, "550 nm": 28, "633 nm": 27, "650 nm": 29}, "permittivity_at_633_nm": {"ε1": 3.0, "ε2": 5.9}, "dip_in_reflectance": {"wavelength_nm": 390, "reflectance_percent": 25}, "interband_ε2": {"0.5 eV": 31, "0.75 eV": 27, "1 eV": 20, "1.25 eV": 13, "1.5 eV": 9.6, "2 eV": 5.7, "3 eV": 5.7, "5 eV": 7.2}, "colour_CIELAB": {"L*": 60, "a*": -1, "b*": -1, "C*": 2}, "sunlight_absorbed_by_an_opaque_piece_percent": 62, "daylight_through_a_10_nm_film_percent": 54, "width_of_hyperbolic_range_eV": 0.0, "absorption_of_a_small_sphere_in_water_um2_per_um3": {"400 to 700 nm": 17, "700 to 1350 nm": 11}, "mean_interband_ε2_from_800_to_2500_nm": 20}, "structure": {"cell": {"a": 7.596, "b": 4.293, "c": 7.608, "beta": 108.85}, "sites": [["La", "2m", 0.2413, 0, 0.7468], ["La", "2n", 0.2469, 0.5, 0.2509], ["Ga", "1a", 0, 0, 0], ["As", "1f", 0, 0.5, 0.5], ["Se", "1e", 0.5, 0.5, 0], ["Se", "1g", 0.5, 0, 0.5]], "relaxed_in": "r²SCAN+rVV10", "starting_structure": "a calculated one from the Alexandria database"}, "ground_state": {"method": "r²SCAN+rVV10", "program": "dft", "energy_above_hull_meV_per_atom": 59, "magnetic_order": "none"}, "notes_on_the_results": {"notes": ["The free electrons' plasma energy is 1.93 eV (2.0 at 9° from c, 1.9 along b and 1.9 nearly perpendicular to the bc plane). The mean ε₁ first rises through zero at 0.29 eV, but with an ε₂ of 41 that is too damped to count as a plasmon. The lowest zero that is sharp, or has little loss, is the plasmon at 11.69 eV.", "Up to 8 eV, the mean ε₂ of the transitions between bands has local peaks of 31 at 0.5 eV, 8.2 at 5.6 eV and 7.9 at 6.8 eV. It is already over 1 at 0.3 eV, the lowest energy that is looked at, so no onset is given. A clear window, in which it stays under 1 just above the plasmon, is looked for only where the plasmon lies under 5 eV.", "At 633 nm, depending on the polarisation, the reflectance runs from 25 to 29%, a contrast of 5 points by the unrounded values.", "Between 0.5 and 5 eV, a small sphere of it in water absorbs with its most prominent peak at 1.68 eV, where its cross-section for each volume is 17 μm² per μm³ and ε is 0.65 + 6.3i for the polarisation that absorbs most. By 5 eV that cross-section has risen further, to 43. The sphere's plasmon needs ε₁ near −3.5 and a small ε₂.", "From 0.73 eV to 1.62 eV, ε₁ is negative for one polarisation and positive for another, and that is the widest of several such stretches. But to count as hyperbolic it has to be larger in size than ε₂ in both, and no such range is 0.05 eV wide. Within that stretch it comes nearest at 1.49 eV, where ε is −1.6 + 8.5i along b and 1.9 + 11i nearly perpendicular to the bc plane."]}, "run_times": {"this_property": ["r²SCAN+rVV10 single point with independent-particle optics (8 atoms, 250 k-points, 165 bands, k·p interpolation between the k-points): 52 s on 16 vCPUs (AMD EPYC)."]}}